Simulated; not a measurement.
{"formula": "Cs2Sn(NH2)6", "space_group": "P-3", "property": "point defect", "of": {"defect": "Ba on Cs's site"}, "method": {"name": "r²SCAN+rVV10 supercell at one k-point, searched from several starting structures in PBEsol, corrected for its size, and set against HSE06's band edges", "program": "VASP 6.6.1, with our DFT code for the band edges and the permittivity, and pydefect 0.10.1 for the correction"}, "notes": ["Charges from +1 to −1 were calculated, in a supercell of 126 atoms whose images lie 11.9 Å apart. There, at one mean-value k-point, away from Γ, VASP relaxed eleven defect structures with PBEsol, and then, with r²SCAN+rVV10, the best at each charge that the defect held. A relaxation stops, often at its first step in the second functional, once it is predicted to gain under 4 meV more in the first or 8 meV in the second, and that gain is counted. One that runs out of steps may have up to 50 meV left. The size correction (after Kumagai and Oba) uses a static permittivity of 5.7 to 6.5 by axis.", "This Ba has its usual valence at a charge of +1, so at −1 the last electrons may be trapped on the host's atoms beside it. Only the nearest neighbours are listed, so longer bonds may be left out. HSE06 often makes so wide a gap too narrow, by a few tenths of an eV or, in the widest, by over 2 eV, so levels may lie further from one edge or both than is given, and one just inside the true gap may be missed. The edges' error also passes into the formation energies of charged states, and of those with a shallow or localised carrier.", "The remaining notes are on the crystal's structure and ground state.", "The gap in r²SCAN+rVV10 is typically 20 to 30% too narrow, by our tests."], "structure": {"cell": {"a": 6.869, "c": 5.554}, "sites": [["Cs", "2d", "1/3", "2/3", 0.2402], ["Sn", "1a", 0, 0, 0], ["N", "6g", 0.1071, 0.3028, 0.7824], ["H", "6g", 0.0682, 0.2584, 0.6064], ["H", "6g", 0.1269, 0.7226, 0.7853]], "relaxed_in": "r²SCAN+rVV10", "starting_structure": "a calculated one from the Materials Project"}, "values": {"host_band_gap_eV": 4.25, "stable_charges": [1, -1], "transition_levels": [{"charges": "+1/-1", "above_valence_band_eV": 3.77, "below_conduction_band_eV": 0.47}], "formation_energy_with_fermi_level_at_valence_band_top_eV": {"+1": -2.32, "-1": 5.22}, "formation_energy_with_fermi_level_in_mid_gap_eV": -0.2, "growth_for_these_energies": {"chemical_potentials_from_elements_at_0_K_eV": {"Ba": -2.37, "Cs": -0.86}, "in_equilibrium_with": ["solid Cs₄Sn₂₃ from the Materials Project", "solid NH₃ from the Materials Project", "solid Cs(NH₃)NH₂ from the Materials Project", "solid Ba(NH₂)₂ from our own calculations"]}}, "ground_state": {"method": "r²SCAN+rVV10", "program": "our DFT code", "energy_above_hull_meV_per_atom": 0, "magnetic_order": "none"}, "notes_on_the_results": {"notes": ["Aligned by the mean electrostatic potential, HSE06's valence-band top lies 0.59 eV below r²SCAN+rVV10's, and its conduction-band bottom 0.28 eV above r²SCAN+rVV10's, whose gap is 3.38 eV with the supercell's settings. These values leave out spin–orbit coupling, which narrows the ground state's gap by 0.03 eV. Unless it is said below, a deep level stays put while those edges move, so its depth changes by that edge's shift.", "The level (+1/−1) takes more than one electron at once (negative U), and there the charge 0 lies 0.34 eV higher by a hydrogen-like estimate.", "At a charge of +1, it has 21 H at 2.86 to 3.84 Å, 6 N at 2.89 Å and 3 Sn at 3.95 Å, where Cs had 15 H at 2.95 to 3.45 Å and 6 N at 3.14 to 3.35 Å, and lies 0.5 Å off the site. At a charge of −1, it has 6 N at 2.62 to 3.13 Å and 9 H at 2.82 to 3.31 Å, where Cs had 15 H at 2.95 to 3.45 Å and 6 N at 3.14 to 3.35 Å (of which 6 H are now 3.55 to 4.05 Å away), and lies 0.7 Å off the site, and 3 N atoms have moved 0.9 to 1.1 Å off their sites.", "By these energies the crystal can't form from H₂ and N₂ at 1000 K and 1 bar (−0.71 eV for H and −1.03 eV for N), so the growth that needs the least of those gases is taken, whether or not it is the best.", "At a charge of −1 the extra electrons spread widely from each of the search's usual starting structures that settled in PBEsol, whose conduction band lies too low. So four distorted starting structures were relaxed again at a k-point where that band lies 0.61 eV higher. The lowest structure that kept those electrons localised was relaxed in r²SCAN+rVV10 at the usual k-point, and kept them there too.", "With the Fermi level less than 2.32 eV above the valence-band top its energy is below zero, so it would form until it had pushed the Fermi level back."], "on_the_method": {"known_error": "Twenty donors' levels were 0.15 eV from measured ones on average, but the seven deeper than 0.1 eV were 0.4 off and the worst 1.4; formation energies were 0.5 eV off for Schottky and Frenkel pairs, nearly all in halides, and a like calculation of neutral oxygen vacancies was 0.8 eV off."}}, "run_times": {"this_property": ["Our DFT code, r²SCAN single point (21 atoms, 4×4×4 k-mesh): 10 s on 4 vCPUs (AMD EPYC).", "Our DFT code, r²SCAN single point (21 atoms, 180 k-points): 7 s on 16 vCPUs (AMD EPYC).", "Our DFT code, r²SCAN single point with band energies (21 atoms, 4×4×4 k-mesh, bands at 62 k-points): 8 s on 16 vCPUs (AMD EPYC).", "Our DFT code, r²SCAN single point with band energies (21 atoms, 4×4×4 k-mesh, bands at 3 k-points): 8 s on 4 vCPUs (AMD EPYC).", "Our DFT code, HSE06 single point (21 atoms, 36 k-points): 24 s on 16 vCPUs (AMD EPYC).", "Our DFT code, r²SCAN single point with band energies (21 atoms, 96 k-points, bands at 4 k-points): 12 s on 4 vCPUs (Intel Xeon).", "Our DFT code, r²SCAN DFPT Γ-point phonons, permittivity and Born charges with their ground state (21 atoms, 4×4×4 k-mesh, further k-points of its own for the field's response): 22 s on 16 vCPUs (AMD EPYC).", "pydefect, finite-size charge corrections, 11 runs: 2 to 3 s each on 4 vCPUs (AMD EPYC), summing to 25 s.", "Its runs, timed or not, include those on the perfect crystal, and any on an element, but not those behind its hull of competing phases."]}}